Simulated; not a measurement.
{"formula": "La6AuTe2", "space_group": "P-62m", "property": "electric field gradients and quadrupole couplings", "method": {"name": "r²SCAN+rVV10", "program": "dft", "known_error": "These runs use the DFT code's usual PAW data, as the ground state did."}, "notes": ["The gradients are for atoms at rest. Vzz is the tensor's principal value of largest size. A coupling is the size of eQVzz/h, for the isotope's tabulated quadrupole moment Q (Stone, IAEA, INDC(NDS)-0833, 2021). A site's number counts its element's sites in the structure's order.", "Spin–orbit coupling is left out, which can move the gradients at and beside Au and Te. In our tests it moved some heavy elements' by next to nothing, and Bi's in Bi₂Se₃ by over half."], "caution": "Some of these results are doubtful; see the notes after them.", "values": {"sites": {"La1": {"Vzz_1e21_V_per_m2": 7.42, "asymmetry": 0.5, "isotope": "139La", "quadrupole_coupling_size_MHz": 36.9, "highest_NQR_line_MHz": 7.71}, "La2": {"Vzz_1e21_V_per_m2": 1.17, "asymmetry": 0.59, "isotope": "139La", "quadrupole_coupling_size_MHz": 5.83, "highest_NQR_line_MHz": 1.2}, "Au": {"Vzz_1e21_V_per_m2": 23.5, "asymmetry": 0.06, "Vzz_axis": "along c", "isotope": "197Au", "quadrupole_coupling_size_MHz": 311, "highest_NQR_line_MHz": 156}, "Te": {"Vzz_1e21_V_per_m2": -6.0, "asymmetry": 0.05}}}, "structure": {"cell": {"a": 8.89, "c": 4.147}, "sites": [["La", "3f", 0.4204, 0, 0], ["La", "3g", 0.7473, 0, 0.5], ["Au", "1a", 0, 0, 0], ["Te", "2d", "1/3", "2/3", 0.5]], "relaxed_in": "r²SCAN+rVV10", "starting_structure": "a calculated one from the Alexandria database"}, "ground_state": {"method": "r²SCAN+rVV10", "program": "dft", "energy_above_hull_meV_per_atom": 19, "magnetic_order": "ferromagnetic", "kind_of_order_is_decided_in_this_method": false}, "notes_on_the_results": {"notes": ["The gradient at Au is less sure than the known error says. Those of linear gold(I) were 11 to 38% too small, and those of square-planar gold(III) up to 1.9 mm/s off, most of all where the measured one is near zero.", "At La1, La2 and Te, a coarser mesh of k-points may change the gradient by up to a quarter, or by 0.04 × 10²¹ V/m² where it is small.", "The gradients are those of the magnetic state, whose order, uneven filling of the orbitals or slight distortion can give a site a gradient or an asymmetry that the structure's symmetry forbids. Where it makes a site's atoms differ, the largest is given. Vzz runs from +7.11 to +7.42 at La1. An NQR line leaves out the hyperfine field of that order, which would split it.", "The remaining notes are on the crystal's structure and ground state.", "The magnetic order is undecided, since the lowest states are too close to rank with confidence. DFT often gives a metal weak moments that the real one lacks, so this one's may not be real.", "In its magnetic order, a distortion shifts atoms by up to 0.01 Å, which is averaged out in the structure that is given."]}, "run_times": {"this_property": ["r²SCAN+rVV10 single point with electric field gradients (9 atoms, 1,440 k-points, spin-polarised): 13 min on 16 vCPUs (Intel Xeon).", "r²SCAN+rVV10 single point with electric field gradients on a coarser k-mesh as a check (9 atoms, 660 k-points, spin-polarised): 5.8 min on 16 vCPUs (Intel Xeon).", "Together these used 5.0 vCPU-hours."]}}